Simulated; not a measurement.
{"formula": "C10H8CoN14", "space_group": "C2/c", "property": "band gap", "method": {"name": "HSE06, without phonons or spin–orbit coupling", "program": "dft", "known_error": "In our tests on 44 magnetic insulators of 3d metals, HSE06 missed the measured gap, mostly an edge of absorption, by 0.7 eV on average, and was usually too wide."}, "notes": ["HSE06 can open a false gap in a magnetic chalcogenide, pnictide or intermetallic compound of V, Cr, Fe, Co or Ni that is really a metal, or make a real gap far too wide: in one of our tests three times the measured one.", "Excitations within a partly filled d shell can absorb light far below this gap.", "Coordinates of k are in the reciprocal axes of the conventional cell.", "The remaining notes are on the crystal's structure and ground state.", "r²SCAN+rVV10 can choose the wrong magnetic order, or give one to a crystal that really has none."], "caution": "The crystal's structure or ground state is in some doubt; see the notes after the results.", "structure": {"cell": {"a": 14.563, "b": 8.767, "c": 13.333, "beta": 119.99}, "sites": [["Co", "4c", 0.25, 0.25, 0], ["C", "8f", 0.0297, 0.1154, 0.8939], ["C", "8f", 0.0483, 0.0025, 0.6522], ["C", "8f", 0.0811, 0.1749, 0.4116], ["C", "8f", 0.1307, 0.4212, 0.7561], ["C", "8f", 0.1385, 0.4377, 0.1167], ["N", "8f", 0.0242, 0.143, 0.1448], ["N", "8f", 0.087, 0.4847, 0.6552], ["N", "8f", 0.1101, 0.3207, 0.425], ["N", "8f", 0.1312, 0.076, 0.9446], ["N", "8f", 0.1594, 0.0685, 0.4553], ["N", "8f", 0.1587, 0.3575, 0.8435], ["N", "8f", 0.1754, 0.3667, 0.0719], ["H", "8f", 0.0129, 0.2359, 0.8905], ["H", "8f", 0.0526, 0.401, 0.3945], ["H", "8f", 0.132, 0.033, 0.6972], ["H", "8f", 0.1875, 0.3542, 0.4655]], "relaxed_in": "r²SCAN+rVV10", "starting_structure": "a measured one from the Crystallography Open Database"}, "values": {"band_gap_eV": 3.46, "gap_type": "indirect", "valence_top_at": "Γ", "conduction_bottom_at": "zone-boundary point k = (1, 0, 0)", "least_direct_gap_eV": 3.5, "least_direct_gap_at": "Γ"}, "ground_state": {"method": "r²SCAN+rVV10", "program": "dft", "energy_above_hull_meV_per_atom": 269, "band_gap_eV": 1.53, "magnetic_order": "antiferromagnetic", "kind_of_order_is_decided_in_this_method": false}, "notes_on_the_results": {"notes": ["The remaining notes are on the crystal's structure and ground state.", "The magnetic order is undecided, since the lowest states are too close to rank with confidence.", "The gap depends on the order: in r²SCAN+rVV10 and on the same k-points, another state, with a net moment of 3.0 μB per formula unit, has a gap that is 0.28 eV narrower."]}, "run_times": {"this_property": ["HSE06 single point with band energies (66 atoms, 15 k-points, bands at 6 k-points, spin-polarised): 1.7 min on 32 vCPUs (AMD EPYC)."]}}